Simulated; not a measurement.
{"formula": "BaYZn2Ge2", "space_group": "P-3m1", "property": "Bader charges", "method": {"name": "r²SCAN, with Bader's analysis of the density", "program": "our DFT code", "known_error": "In our tests on over 100 crystals, our DFT code's and VASP's mean charges of an element differed by 0.01 e in the median, and by about 0.3 e at most, in perchlorates, where our DFT code's match a calculation with all the electrons."}, "notes": ["A Bader charge is not an oxidation state: in a salt it's usually smaller, and in an alloy it also counts how the atoms share the space.", "Our own script averages the atoms' charges, and gives any maximum of the density on a bond between two like atoms of a non-metal or metalloid to those atoms.", "Electrons between the atoms, as in an electride, count as an atom's unless the density has a maximum there."], "values": {"mean_charges_e": {"Ba": 1.2, "Y": 1.7, "Zn": -0.26, "Ge": -1.19}, "mean_basin_volumes_Å3": {"Ba": 29.1, "Y": 16.6, "Zn": 19.7, "Ge": 28.3}}, "structure": {"cell": {"a": 4.252, "c": 9.051}, "sites": [["Ba", "1a", 0, 0, 0], ["Y", "1b", 0, 0, 0.5], ["Zn", "2d", "1/3", "2/3", 0.2876], ["Ge", "2d", "1/3", "2/3", 0.7189]], "relaxed_in": "r²SCAN", "starting_structure": "a calculated one from the Alexandria database"}, "ground_state": {"method": "r²SCAN", "program": "our DFT code", "energy_above_hull_meV_per_atom": 27, "magnetic_order": "none"}, "run_times": {"this_property": ["Our DFT code, r²SCAN single point with Bader charges (6 atoms, 882 k-points): 22 s on 4 vCPUs (Intel Xeon)."]}}